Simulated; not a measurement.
{"material": "amorphous SiO₂/largely crystalline HfO₂ with an oxide layer of 75% Ce and 25% Ga", "family": "dipole layers between amorphous silica and largely crystalline hafnia", "design": {"dopant": "Ce", "codopant": "Ga", "share": 25}, "added_cations_1e14_per_cm2": {"Ce": 5.44, "Ga": 1.81}, "method": "Learned potentials made this structure. NEP89 quenched the two films, and PET-MAD relaxed them, and then, with every mass set to 25 u, melted the middle of the stack at 5000 K, held it at 3200 K for 4.5 ps, cooled it to 1400 K in 9 ps and then to 100 K, and relaxed it. r²SCAN at 500 eV (PAW, Γ point, dipole correction) then relaxed it for up to 12 steps, towards 0.12 eV/Å. Atoms tagged 0 stayed where the potentials put them, and those tagged 2 moved as one body. The undoped stacks' and crystalline oxides' values were calculated beforehand in the DFT code, with the same PAW files. A threshold shift is the vacuum step of a blank, which is the same stack with a layer of HfO₂, less this stack's.", "check_against_measurements": "This method missed its check: for six elements, differences between mean shifts were 0.32 V off, where 0.25 was allowed and predicting no change gives 0.44. That supports a large change's direction, and not its size. The other quantities are unchecked. No measured shift was compared for Ce. No measured shift was compared for Ga.", "limits": "There is no silicon channel, gate metal or fixed charge, and the layer was put at the interface by hand. The potentials have no explicit long-range electrostatics. PET-MAD's energies favour large dipoles more than r²SCAN's do, so it probably exaggerates differences between layers. The slab's free faces can set its gap. The melt's height is fixed by an assumed volume for each oxide, which the added thickness mostly repeats.", "note": "This is one small glass. Its step scatters from glass to glass by 0.6 to 1.2 V, depending on the layer, so only the mean of many is a prediction. A state's shares are as the DFT code divides it among the atoms, and another division would give other shares.", "zero_of_the_shifts": "The blank only adds HfO₂ to HfO₂, which should shift nothing, yet its vacuum step lies 0.26 ± 0.05 V from that of the stack with no layer, for an unknown cause. So the zero of these shifts is unsure by about that much, and those from the blank were mostly more negative than the measured ones.", "threshold_shift_of_all_cells_V": {"mean": -0.463, "standard_error": 0.065, "cells": 123, "mean_from_the_stack_with_no_layer": -0.201}, "r2SCAN": {"vacuum_step_hafnia_less_silica_eV": -1.56, "slab_gap_eV": 1.679, "highest_filled_state_shares": {"O": 0.9, "Si": 0.02, "Hf": 0.01, "Ce": 0.07, "Ga": 0.0}, "lowest_empty_state_shares": {"O": 0.03, "Si": 0.0, "Hf": 0.0, "Ce": 0.96, "Ga": 0.0}, "threshold_shift_V": -0.231, "largest_force_left_eV_per_angstrom": 0.088, "dopants": {"Ce": {"effective_coordination_number": 4.56, "oxygen_bond_angstrom": 2.21, "share_of_its_oxygens_on_Si": 0.56, "share_of_its_oxygens_on_Hf": 0.41}, "Ga": {"effective_coordination_number": 4.25, "oxygen_bond_angstrom": 1.878, "share_of_its_oxygens_on_Si": 0.33, "share_of_its_oxygens_on_Hf": 0.44}}, "Si_O_Si_bridges": 40, "oxygens_on_one_Si": 16, "O_O_bonds": 0}, "structure_from_the_learned_potentials": {"cell_angstrom": [10.5, 10.5, 29.0], "elements": "O O Si O Si O Si O O O O Si O Si O O Si O O O O O O Si O O O O Si O O O Si Si Si O O Si O O Si O Si O O Si Si O O Si O Si Si O Si Si O O O O O O O O O O O Si O O Si Si Hf O O Hf O Hf Hf O O O O O O Hf O Hf O O O O O Hf Hf O Hf Hf O O Hf Hf O O Hf Hf Hf O O Hf O Hf O O O O O O Hf Hf O O O Hf O Hf O O O O O O O O O O O O Hf O O O Hf Hf O Ce O O O O Ce O O Ga O O O Ga Ce Ce O O O O O Ce Ce", "tags": "11100011000100101010111111001111011110100100110001010000101110011011010122222211221222221121222212211121121121211122221212121121112111112112112111111111111111111111111", "positions_angstrom": [[9.44, 2.906, 11.334], [2.75, 5.67, 10.013], [0.912, 5.995, 10.534], [10.055, 2.446, 8.87], [4.059, 4.326, 5.92], [10.076, 6.903, 7.712], [1.132, 5.774, 13.626], [9.373, 0.499, 12.738], [9.13, 8.247, 5.833], [6.52, 6.773, 7.675], [8.006, 0.011, 5.765], [5.858, 7.82, 11.546], [5.602, 4.932, 5.854], [1.937, 6.441, 5.612], [1.109, 7.391, 9.659], [5.473, 0.71, 6.502], [2.732, 7.945, 16.567], [7.048, 4.171, 7.907], [7.284, 7.053, 11.738], [9.766, 10.467, 7.618], [9.054, 0.362, 10.083], [5.684, 8.063, 9.925], [2.748, 0.431, 12.806], [3.786, 1.817, 9.2], [5.379, 2.27, 9.124], [8.435, 4.528, 13.017], [3.003, 5.303, 5.074], [2.064, 6.485, 7.237], [9.789, 10.216, 11.392], [9.786, 6.235, 10.979], [3.045, 3.202, 9.559], [2.655, 5.827, 14.265], [3.913, 1.186, 6.346], [8.685, 7.383, 10.953], [6.227, 3.697, 9.247], [5.342, 1.897, 14.436], [1.542, 6.09, 12.076], [9.46, 9.825, 6.128], [5.055, 4.814, 9.552], [7.665, 1.368, 7.96], [1.809, 9.397, 5.869], [8.22, 7.751, 9.434], [6.841, 5.403, 6.851], [6.835, 9.361, 7.878], [9.295, 8.71, 11.62], [0.144, 3.008, 10.296], [6.793, 7.977, 8.734], [0.389, 10.054, 5.344], [3.007, 0.001, 5.637], [6.329, 3.028, 13.924], [3.948, 2.685, 5.628], [3.496, 4.67, 9.021], [1.074, 7.456, 8.072], [0.328, 6.162, 5.307], [9.141, 1.09, 8.634], [9.542, 6.713, 6.185], [7.483, 2.991, 15.08], [3.537, 4.511, 7.401], [5.649, 4.4, 13.389], [7.189, 3.836, 10.519], [0.624, 4.49, 9.949], [3.166, 1.264, 7.792], [1.465, 8.93, 7.432], [1.296, 2.163, 11.082], [4.605, 6.923, 12.139], [2.218, 7.992, 5.107], [0.918, 10.146, 11.146], [8.051, 3.478, 11.859], [8.254, 5.712, 6.072], [3.352, 0.74, 10.323], [6.946, 0.243, 7.008], [2.071, 0.768, 11.356], [9.826, 8.754, 23.489], [2.822, 2.257, 21.92], [8.071, 4.661, 23.915], [8.075, 0.847, 22.4], [9.82, 2.259, 21.917], [4.573, 0.847, 22.403], [0.946, 5.267, 18.306], [2.881, 5.868, 18.657], [2.823, 7.505, 21.904], [1.074, 9.899, 23.921], [4.538, 8.86, 20.117], [8.077, 9.903, 23.921], [9.824, 4.977, 22.101], [6.325, 8.756, 23.493], [6.323, 10.232, 22.111], [1.076, 6.092, 22.383], [7.69, 0.24, 16.385], [6.136, 8.986, 18.016], [4.571, 9.902, 23.926], [0.92, 4.231, 16.556], [9.829, 7.505, 21.901], [2.825, 3.51, 23.502], [6.324, 3.513, 23.497], [8.072, 2.217, 23.872], [2.74, 2.102, 19.753], [9.822, 3.511, 23.499], [9.826, 10.231, 22.105], [4.25, 7.536, 15.902], [4.522, 10.209, 18.625], [4.674, 4.98, 18.413], [4.576, 2.215, 23.877], [2.104, 9.042, 15.549], [6.303, 7.739, 19.801], [1.074, 0.846, 22.399], [10.031, 2.327, 19.732], [0.805, 4.193, 13.864], [1.074, 7.456, 23.859], [8.099, 10.469, 18.335], [1.074, 4.655, 23.917], [9.922, 7.992, 19.748], [3.966, 4.309, 16.687], [4.769, 6.298, 20.228], [6.324, 4.978, 22.095], [8.077, 7.463, 23.854], [6.319, 2.258, 21.916], [2.826, 4.975, 22.103], [2.765, 7.598, 19.816], [8.075, 6.096, 22.381], [6.634, 3.94, 18.702], [4.576, 4.659, 23.917], [7.926, 6.371, 20.152], [2.824, 8.754, 23.491], [0.985, 6.324, 20.246], [8.084, 5.315, 18.349], [1.07, 2.212, 23.874], [10.419, 6.561, 14.314], [1.186, 8.82, 19.827], [6.197, 6.44, 17.979], [6.326, 7.508, 21.902], [9.512, 4.098, 18.951], [9.81, 6.593, 18.269], [8.092, 1.431, 20.127], [1.054, 1.126, 20.353], [2.932, 0.884, 18.187], [4.578, 7.462, 23.854], [9.592, 9.091, 17.894], [6.158, 2.337, 19.804], [2.824, 10.23, 22.108], [8.533, 5.458, 16.402], [4.541, 1.002, 20.309], [4.575, 6.094, 22.382], [2.518, 3.923, 15.381], [6.167, 0.972, 18.394], [9.368, 4.087, 14.937], [4.407, 10.167, 14.826], [5.643, 9.121, 12.482], [1.381, 3.458, 19.264], [9.97, 1.846, 15.324], [3.82, 8.78, 13.716], [7.136, 2.342, 12.628], [1.497, 6.931, 16.882], [3.638, 1.425, 14.124], [3.258, 8.594, 17.984], [2.388, 1.864, 15.454], [9.776, 1.2, 18.137], [5.986, 7.778, 16.581], [0.78, 0.543, 16.331], [3.891, 4.89, 12.278], [3.245, 3.27, 13.418], [7.515, 7.973, 15.662], [9.971, 9.719, 15.225], [4.341, 3.424, 19.626], [8.019, 9.012, 19.896], [9.601, 7.707, 16.061], [8.232, 0.548, 14.511]]}, "structure_after_r2SCAN": {"cell_angstrom": [10.5, 10.5, 29.0], "elements": "O O Si O Si O Si O O O O Si O Si O O Si O O O O O O Si O O O O Si O O O Si Si Si O O Si O O Si O Si O O Si Si O O Si O Si Si O Si Si O O O O O O O O O O O Si O O Si Si Hf O O Hf O Hf Hf O O O O O O Hf O Hf O O O O O Hf Hf O Hf Hf O O Hf Hf O O Hf Hf Hf O O Hf O Hf O O O O O O Hf Hf O O O Hf O Hf O O O O O O O O O O O O Hf O O O Hf Hf O Ce O O O O Ce O O Ga O O O Ga Ce Ce O O O O O Ce Ce", "tags": "11100011000100101010111111001111011110100100110001010000101110011011010122222211221222221121222212211121121121211122221212121121112111112112112111111111111111111111111", "positions_angstrom": [[9.437, 2.982, 11.342], [2.74, 5.684, 10.01], [0.83, 6.032, 10.508], [10.055, 2.446, 8.87], [4.059, 4.326, 5.92], [10.076, 6.903, 7.712], [0.975, 5.898, 13.567], [9.329, 0.544, 12.682], [9.13, 8.247, 5.833], [6.52, 6.773, 7.675], [8.006, 0.011, 5.765], [5.818, 7.923, 11.547], [5.602, 4.932, 5.854], [1.937, 6.441, 5.612], [1.086, 7.415, 9.66], [5.473, 0.71, 6.502], [2.463, 8.171, 16.41], [7.048, 4.171, 7.907], [7.246, 7.174, 11.788], [9.766, 10.467, 7.618], [9.02, 0.358, 10.073], [5.669, 8.088, 9.918], [2.679, 0.535, 12.798], [3.776, 1.833, 9.192], [5.367, 2.282, 9.129], [8.33, 4.652, 12.953], [3.003, 5.303, 5.074], [2.064, 6.485, 7.237], [9.775, 10.235, 11.373], [9.713, 6.23, 10.964], [3.034, 3.218, 9.551], [2.485, 5.946, 14.237], [3.913, 1.186, 6.346], [8.649, 7.418, 10.974], [6.208, 3.713, 9.228], [5.251, 1.984, 14.243], [1.469, 6.185, 12.032], [9.46, 9.825, 6.128], [5.044, 4.831, 9.547], [7.665, 1.368, 7.96], [1.809, 9.397, 5.869], [8.208, 7.767, 9.452], [6.841, 5.403, 6.851], [6.835, 9.361, 7.878], [9.339, 8.713, 11.629], [0.121, 3.053, 10.278], [6.793, 7.977, 8.734], [0.389, 10.054, 5.344], [3.007, 0.001, 5.637], [6.225, 3.162, 13.82], [3.948, 2.685, 5.628], [3.49, 4.681, 9.014], [1.074, 7.456, 8.072], [0.328, 6.162, 5.307], [9.141, 1.09, 8.634], [9.542, 6.713, 6.185], [7.295, 3.182, 15.042], [3.537, 4.511, 7.401], [5.558, 4.504, 13.22], [7.191, 3.868, 10.473], [0.599, 4.53, 9.909], [3.166, 1.264, 7.792], [1.465, 8.93, 7.432], [1.277, 2.226, 11.07], [4.544, 7.067, 12.16], [2.218, 7.992, 5.107], [0.901, 10.192, 11.107], [8.038, 3.561, 11.815], [8.254, 5.712, 6.072], [3.332, 0.77, 10.328], [6.946, 0.243, 7.008], [2.033, 0.828, 11.329], [9.52, 9.032, 23.339], [2.516, 2.534, 21.77], [7.765, 4.938, 23.766], [7.768, 1.124, 22.25], [9.514, 2.537, 21.767], [4.267, 1.124, 22.254], [0.662, 5.521, 18.18], [2.598, 6.127, 18.512], [2.516, 7.782, 21.754], [0.768, 10.176, 23.771], [4.239, 9.127, 19.954], [7.771, 10.181, 23.772], [9.518, 5.255, 21.951], [6.018, 9.033, 23.343], [6.016, 10.509, 21.961], [0.769, 6.37, 22.234], [7.454, 0.44, 16.251], [5.84, 9.236, 17.858], [4.264, 10.18, 23.776], [0.685, 4.428, 16.457], [9.523, 7.783, 21.751], [2.518, 3.788, 23.352], [6.017, 3.791, 23.347], [7.765, 2.495, 23.723], [2.443, 2.363, 19.616], [9.516, 3.789, 23.349], [9.519, 10.509, 21.955], [3.976, 7.706, 15.785], [4.229, 10.479, 18.46], [4.398, 5.237, 18.308], [4.269, 2.493, 23.727], [1.91, 9.275, 15.363], [6.005, 8.011, 19.66], [0.768, 1.123, 22.249], [9.736, 2.584, 19.592], [0.644, 4.317, 13.782], [0.768, 7.734, 23.709], [7.824, 10.726, 18.193], [0.768, 4.932, 23.767], [9.614, 8.242, 19.601], [3.73, 4.478, 16.605], [4.477, 6.563, 20.082], [6.018, 5.256, 21.946], [7.77, 7.74, 23.705], [6.013, 2.535, 21.767], [2.519, 5.253, 21.953], [2.466, 7.871, 19.66], [7.768, 6.373, 22.232], [6.349, 4.206, 18.599], [4.269, 4.937, 23.768], [7.642, 6.636, 20.008], [2.517, 9.031, 23.342], [0.682, 6.586, 20.091], [7.799, 5.567, 18.219], [0.763, 2.49, 23.724], [10.258, 6.708, 14.207], [0.883, 9.073, 19.662], [5.927, 6.696, 17.84], [6.02, 7.786, 21.753], [9.227, 4.344, 18.781], [9.514, 6.846, 18.121], [7.795, 1.689, 19.982], [0.755, 1.387, 20.204], [2.628, 1.142, 18.049], [4.271, 7.739, 23.705], [9.299, 9.33, 17.758], [5.861, 2.584, 19.656], [2.518, 10.507, 21.958], [8.296, 5.694, 16.27], [4.244, 1.255, 20.153], [4.268, 6.372, 22.232], [2.301, 4.048, 15.314], [5.872, 1.234, 18.236], [9.203, 4.219, 14.904], [4.293, 10.31, 14.859], [5.596, 9.268, 12.432], [1.085, 3.717, 19.137], [9.765, 1.96, 15.193], [3.743, 8.956, 13.632], [7.13, 2.426, 12.602], [1.201, 7.196, 16.746], [3.512, 1.544, 14.143], [2.952, 8.862, 17.817], [2.198, 1.987, 15.395], [9.497, 1.453, 17.998], [5.72, 8.018, 16.442], [0.528, 0.666, 16.237], [3.744, 5.037, 12.244], [3.138, 3.408, 13.421], [7.211, 8.19, 15.458], [9.738, 9.843, 15.134], [4.048, 3.682, 19.5], [7.707, 9.277, 19.758], [9.306, 7.851, 15.912], [8.0, 0.655, 14.348]]}, "run_times": ["melt and quench of 2 cells with the learned potential PET-MAD, 64 runs (167 atoms): 2,063 to 5,001 s each on 4 vCPUs (AMD EPYC, Intel Xeon).", "r²SCAN relaxation, 128 runs (167 atoms): 434 to 13,799 s each on 16 vCPUs (AMD EPYC, Intel Xeon).", "HSE06 single point, 4 runs (167 atoms): 563 to 1,136 s each on 16 vCPUs (AMD EPYC, Intel Xeon)."]}